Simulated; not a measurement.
{"formula": "Sr4P2Te", "space_group": "Fd-3m", "property": "phonon spectrum", "method": {"name": "harmonic phonons by finite displacements in r²SCAN+rVV10", "program": "The DFT code for the forces and phonopy 4.13 for the interpolation, with our own scripts for the force constants and sums", "known_error": "In our tests of r²SCAN on insulators without moments, the highest optical frequency at Γ, without any longitudinal shift, was typically 1.3% from the measured one (91 crystals) and the entropy at 298 K 1.2% (62), with nine in ten within about 6 and 4%, but one soft polar mode was 30% too low."}, "notes": ["The force constants are from frozen waves at 3 distinct wavevectors, on a superlattice that is at least 18 Å across.", "The LO–TO splitting is from Born charges and ε∞ found by perturbation theory with r²SCAN.", "The sums over the modes are given whether or not the crystal survives to each temperature, and leave out anharmonicity and thermal expansion.", "An instability between the calculated wavevectors could be missed, as could a weak one to a uniform strain.", "The Debye temperature is that of a Debye spectrum with the same mean frequency, and can lie far from the usual one, which rests on the sound waves.", "The dispersion's lines are in the reciprocal axes of the conventional cell, and run from Γ up to the wave that doubles the primitive cell. A point with * is interpolated, which is least sure for the lowest branches, and can make a real mode imaginary. At ζ = 0 the longitudinal modes have their shift for that direction.", "The values leave out spin–orbit coupling.", "The remaining notes are on the crystal's structure and ground state.", "The gap in r²SCAN+rVV10 is typically 20 to 30% too narrow, by our tests."], "values": {"has_imaginary_modes": false, "highest_frequency_cm-1": 280, "optical_frequencies_at_gamma_cm-1": [56, 56, 56, 57, 57, 57, 61, 61, 61, 91, 91, 91, 100, 100, 112, 112, 132, 132, 132, 135, 135, 135, 151, 151, 151, 153, 177, 190, 190, 190, 206, 206, 221, 221, 221, 247, 247, 247, 279], "frequencies_at_zone_boundary_cm-1": {"L": [23, 23, 40, 40, 50, 59, 62, 62, 72, 83, 83, 88, 88, 88, 93, 96, 103, 103, 109, 109, 123, 123, 132, 137, 137, 142, 149, 149, 163, 174, 190, 198, 198, 215, 215, 215, 215, 243, 243, 255, 269, 280], "X": [27, 27, 40, 40, 65, 65, 69, 69, 83, 83, 84, 84, 85, 85, 92, 92, 103, 103, 109, 109, 114, 114, 136, 136, 139, 139, 147, 147, 168, 168, 198, 198, 199, 199, 228, 228, 234, 234, 241, 241, 274, 274]}, "dispersion_cm-1": {"(ζ, 0, 0)": {"ζ = 0": [0, 0, 0, 56, 56, 57, 57, 57, 59, 61, 61, 61, 91, 91, 91, 100, 100, 112, 112, 132, 132, 132, 135, 135, 138, 151, 151, 151, 153, 177, 190, 190, 190, 206, 206, 221, 221, 246, 247, 247, 274, 279], "ζ = 1/2*": [23, 23, 41, 44, 44, 59, 65, 65, 68, 69, 69, 70, 91, 93, 93, 100, 104, 107, 109, 122, 122, 124, 133, 138, 138, 145, 150, 150, 161, 174, 193, 195, 195, 203, 213, 223, 223, 245, 245, 248, 270, 278], "ζ = 1": [27, 27, 40, 40, 65, 65, 69, 69, 83, 83, 84, 84, 85, 85, 92, 92, 103, 103, 109, 109, 114, 114, 136, 136, 139, 139, 147, 147, 168, 168, 198, 198, 199, 199, 228, 228, 234, 234, 241, 241, 274, 274]}, "(ζ, ζ, 0)": {"ζ = 0": [0, 0, 0, 56, 56, 57, 57, 57, 59, 61, 61, 61, 91, 91, 91, 100, 100, 112, 112, 132, 132, 132, 135, 135, 138, 151, 151, 151, 153, 177, 190, 190, 190, 206, 206, 221, 221, 246, 247, 247, 274, 279], "ζ = 1/2*": [20, 34, 43, 46, 56, 58, 61, 65, 68, 69, 73, 83, 92, 93, 96, 100, 104, 106, 108, 113, 114, 124, 135, 137, 137, 145, 146, 149, 163, 173, 191, 196, 204, 205, 214, 216, 224, 243, 244, 251, 271, 277], "ζ = 1": [27, 27, 40, 40, 65, 65, 69, 69, 83, 83, 84, 84, 85, 85, 92, 92, 103, 103, 109, 109, 114, 114, 136, 136, 139, 139, 147, 147, 168, 168, 198, 198, 199, 199, 228, 228, 234, 234, 241, 241, 274, 274]}, "(ζ, ζ, ζ)": {"ζ = 0": [0, 0, 0, 56, 56, 57, 57, 57, 59, 61, 61, 61, 91, 91, 91, 100, 100, 112, 112, 132, 132, 132, 135, 135, 138, 151, 151, 151, 153, 177, 190, 190, 190, 206, 206, 221, 221, 246, 247, 247, 274, 279], "ζ = 1/4*": [14, 14, 41, 49, 49, 53, 61, 61, 62, 69, 69, 72, 91, 91, 94, 101, 101, 110, 110, 118, 128, 128, 135, 137, 137, 147, 150, 150, 159, 175, 190, 195, 195, 207, 207, 220, 220, 245, 245, 250, 272, 279], "ζ = 1/2": [23, 23, 40, 40, 50, 59, 62, 62, 72, 83, 83, 88, 88, 88, 93, 96, 103, 103, 109, 109, 123, 123, 132, 137, 137, 142, 149, 149, 163, 174, 190, 198, 198, 215, 215, 215, 215, 243, 243, 255, 269, 280]}}, "density_of_states": {"bin_width_cm-1": 20, "percent_of_modes": [1, 5, 7, 13, 11, 13, 10, 7, 4, 6, 7, 4, 7, 5]}, "mean_frequency_cm-1": 134, "mean_frequency_by_element_cm-1": {"Sr": 110, "P": 211, "Te": 79}, "debye_temperature_of_the_mean_frequency_K": 258, "widest_gap_cm-1": 14, "branch_groups": [{"branches": 30, "range_cm-1": [0, 177], "kinetic_energy_percent": {"Sr": 75, "Te": 20}}, {"branches": 10, "range_cm-1": [190, 255], "kinetic_energy_percent": {"P": 88, "Sr": 12}}, {"branches": 2, "range_cm-1": [269, 280], "kinetic_energy_percent": {"P": 91}}], "zero_point_energy_meV_per_atom": 25.0, "vibrational_free_energy_meV_per_atom": {"50 K": 24, "100 K": 18, "200 K": -8, "298 K": -44, "600 K": -200, "1000 K": -466}, "vibrational_entropy_J_per_K_mol_atoms": {"50 K": 6.7, "100 K": 16.6, "200 K": 31.0, "298 K": 40.3, "600 K": 57.4, "1000 K": 70.0}, "isochoric_heat_capacity_J_per_K_mol_atoms": {"50 K": 10.4, "100 K": 18.1, "200 K": 22.7, "298 K": 23.9, "600 K": 24.7, "1000 K": 24.8}, "isochoric_specific_heat_at_298_K_J_per_g_K": 0.31, "mean_on_site_force_constant_N_per_m": {"Sr": 74, "P": 87, "Te": 59}, "rms_displacement_along_one_axis_at_298_K_Å": {"Sr": 0.139, "P": 0.137, "Te": 0.151}, "rms_displacement_along_one_axis_at_0_K_Å": {"Sr": 0.048, "P": 0.057, "Te": 0.047}}, "structure": {"origin_choice": 2, "cell": {"a": 13.007}, "sites": [["Sr", "32e", 0.2322, 0.2322, 0.2322], ["P", "16c", 0, 0, 0], ["Te", "8b", 0.375, 0.375, 0.375]], "relaxed_in": "r²SCAN+rVV10", "starting_structure": "a calculated one from the Alexandria database"}, "ground_state": {"method": "r²SCAN+rVV10", "program": "dft", "energy_above_hull_meV_per_atom": 77, "magnetic_order": "none"}, "notes_on_the_results": {"notes": ["The optical frequencies at Γ are without the shift of the longitudinal modes, which takes none above the highest.", "The zone's boundary is listed only where a wave doubles the cell. The softest mode there has 68% of its kinetic energy on Sr, 20% on Te and 12% on P, and moves the atoms mostly across the wavevector.", "The remaining notes are on the crystal's structure and ground state.", "The crystal's relaxation began in space group I4_1/amd with 14 atoms in the primitive cell, and ended within 0.03 Å of the higher symmetry of space group Fd-3m."]}, "run_times": {"this_property": ["r²SCAN+rVV10 single point (14 atoms, 4×4×4 k-mesh): 16 s on 4 vCPUs (AMD EPYC).", "r²SCAN+rVV10 single point, 14 runs: from 18 s (14 atoms, 4×4×4 k-mesh) to 43 s (28 atoms, 32 k-points) on 16 vCPUs (AMD EPYC), summing to 7.3 min.", "r²SCAN DFPT permittivity and Born charges with their ground state (14 atoms, 3×3×3 k-mesh, 4×4×4 k-mesh for the field's response in a reduced basis): 2.3 min on 16 vCPUs (AMD EPYC).", "phonopy, phonon spectrum and thermal properties from given force constants (14 atoms): 4 s on 4 vCPUs (AMD EPYC).", "phonopy, phonon density of states from given force constants (14 atoms): 3 s on 4 vCPUs (AMD EPYC).", "phonopy, phonon dispersion from given force constants (14 atoms): 2 s on 4 vCPUs (AMD EPYC).", "Together these used 2.6 vCPU-hours."]}}